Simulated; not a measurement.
{"film": "amorphous InGaZnO₄ of low density (5.24 g/cm³)", "defect": "one Cl in place of an O", "series": "Cl atoms in place of O in amorphous InGaZnO₄ of low density (5.24 g/cm³), from site to site", "method": "Plane-wave PAW DFT in our DFT code, at the one k-point (¼, ¼, ¼) and at the film's own fixed lattice. r²SCAN found the structures, with the middle of a smooth cutoff at 330 eV in the searches and then at 540 eV. HSE06, DD-PBE0 and HISS are single points at those structures, at 510 eV. DD-PBE0 has 1/ε∞ = 0.307 of exact exchange, by the film's calculated ε∞, and HISS is a double range-separated hybrid. An even number of electrons was relaxed without spin, and then tested for a lower magnetic state in r²SCAN, but not in the hybrids. \"HSE06, relaxed\" is no single point, but has each structure converged again in HSE06. At each charge DFT relaxed starting structures about the site. Where a first round of those gave a form of the wanted sort, with an even number of electrons, a learned potential proposed more. The lowest form of that sort was taken, which needn't be the lowest in the cell. Where hops were searched, it then settled, step by step, into any lower minimum that it reaches with its charge kept, either over less than 0.2 eV or, if that minimum is no hop away, by a way no higher than its lowest hop. The film wasn't annealed about it. At +1 it's the ion Cl⁻ at the chosen O's site, or within 2.5 Å of it. At −1, r²SCAN searched for a form that traps two further electrons on metals, of which one lies within 4.2 Å of that site or of the ion. Where there is none, or the level (+1/−1) lies over the conduction edge, it's a shallow donor as far as this search shows, and any such trap is at most metastable. Its starts had the ion at or beside its site, so that form and level are for an ion that has had no time to diffuse away. Parting into a neutral vacancy and a distant ion is often lower, and is estimated apart, where both were calculated. That adds the vacancy's formation energy to that of the added ion that is its cell's lowest in r²SCAN, with no interaction or barrier. Charge 0 wasn't searched, since all three traps of one electron that we tested gave it to the band in a larger cell. A formation energy has the Fermi level at the same method's conduction edge, counts Cl from ½Cl₂ and O from ½O₂ at rest, and has Kumagai and Oba's correction for a charge's images. A level (q/q′) is the Fermi level at which those charges' lowest forms tie. Unless they say otherwise, levels are counted from the same method's conduction edge in the perfect cell, with its atoms at rest, so a positive one is in the band. The valence edge is that cell's highest filled level, and a level under it means that the holes would rather be in the band. Two charges' forms may lie at different places, and what is calculated from both then includes the energy of that move. The edges are from a 2×2×2 mesh through Γ. Electrons that spread over more than a quarter of the atoms are the band's, and give no value. Atoms' charges and spins, lengths and harmonic wavenumbers are r²SCAN's, the last with all but the defect's own atoms held. A free energy adds the ideal gases, those atoms' modes and an O₂'s spin states, less the chosen O's three modes for each O of the film that those atoms include or replace, and no other change in the film's vibrations or edges. To see whether the glass itself had relaxed, each of r²SCAN's forms was undone and relaxed, which can miss a gain. A form one hop away wasn't, and may include one. It's the end of a hop that was recorded, and others may end lower. In, Ga and Zn count as bonded to O, F or N within 2.65, 2.35 and 2.5 Å, and to Cl within 0.35 more. Two anions are bonded within 2.1 Å, or 2.3 with Cl. A metal's count of O leaves out an added O₂. Its bond to O is broken or made if it passes that length by 0.15 Å on both sides. Coordinates are in Å from the middle of the defect's anions, or from the O that has most of a lone hole, as are a form's distances to the chosen site and to other forms. The film's change leaves out any atom that is added or taken out, with its bonds.", "film's_making": "The film is modelled by 8 cubic, periodic and stoichiometric cells of 168 atoms, with no surface and no hydrogen of their own. A learned potential cooled each from a melt, at 10 K/ps from 1,900 to 700 K, in a swollen box that it then released, which left it less dense, with wider voids. r²SCAN relaxed the cells to zero pressure, though a cube keeps a shear stress of about 1 GPa, and aged them: it put a vacancy (neutral, and +2) or a proton at each O, or a hydride beside each metal atom, relaxed, undid that and relaxed again, and kept any form that was over 0.04 eV lower with no O–O or metal–metal bond. A wider search can still find lower ones. A sputtered or ALD film isn't made so, and its structure may differ.", "known_errors": "At 30 sites of ten such defects in three compositions, r²SCAN's search was repeated with up to twice the starts and other random shakes. Of their 55 forms, 51 kept their energy within 0.05 eV. The other four differed by 0.3 to 0.5 eV (20 to 35% of r²SCAN's mean gap), two each way, so a search can miss a lower form. The two that fell were among the five traps beside F or Cl, so the level (+1/−1) may well be too high, there by 0.15 eV. In cells four times as large, relaxed again in r²SCAN at the lower cutoff and with no new search, 55 formation energies moved by 0.13 eV, and 39 levels by 0.12 (root mean squares; both about 9% of that gap). Those of charged added O, of two holes and of two trapped electrons moved by up to 0.5. At the same structures, 16 r²SCAN levels differed in VASP by 0.04 eV, and 47 formation energies by 0.08 (root mean squares; 3 and 6% of that gap). At 15 sites this defect's formation energy at +1 was higher there, by 0.13 eV (9%) on average, for a reason that we haven't traced. From each method's conduction edge, 27 two-electron levels of added O, and of N, F or Cl in an O's place, lay on average 0.60 eV higher in r²SCAN than in the RPA with G₀W₀'s edge, and 0.42 higher in HSE06 (20 and 14% of G₀W₀'s gap). DD-PBE0's and HISS's differed from the RPA's by 2 and 4% of it (root mean squares).", "lab_check": "No energy or level of this defect in an amorphous film was compared with a measurement, so those and their trends with composition are unchecked. In crystals, the enthalpies of making ZnCl₂, GaCl₃ and InCl₃ from their metals' oxides and Cl₂, with O₂ given off, were compared with measured ones, at 298 K and with r²SCAN's harmonic modes. HSE06's were 0.06 eV off for each Cl (a root mean square; 25% of these small enthalpies), within our bar of 0.2 eV, r²SCAN's 28%, DD-PBE0's 24% and HISS's 9%. HSE06's changes between metals were off by 12% of the measured changes, within our bar of 50%. None has dispersion, which would lower these open crystals, so errors may cancel there. HSE06's gap of amorphous InGaZnO₄ is 21% under measured ones, and DD-PBE0's and HISS's are 8 to 9% over.", "cell": {"atoms": "In24 Ga24 Zn24 O96", "side_Å": 13.34, "film's_density_g/cm³": 5.24}, "site": "cell 8, site 75 (Ga2Zn), an O that was chosen at random, apart from its cell's others", "that_O_in_the_perfect_film": {"its_metals_(and_how_many_O_each_has)": "Ga at 1.81 Å (4 O), Ga at 1.86 Å (4 O), Zn at 2.00 Å (4 O)", "Bader_charge_e": -1.32, "electron's_potential_energy_over_the_mean_at_O_eV": 0.15, "atoms_within_3.5_Å_of_it_xyz": "O 0.00 0.00 0.00; Ga 1.54 -0.17 0.94; Ga -0.56 -0.70 -1.63; Zn -1.83 0.53 0.62; O -2.35 -0.39 -1.17; O 2.55 -1.44 -0.01; O -1.85 2.42 0.14; O 1.33 -0.66 2.66; O 0.03 0.21 -3.07; O -0.22 -2.50 -1.83; O 2.79 1.22 1.13; O -2.60 -0.24 2.22"}, "cell's_gap_eV": {"r²SCAN": 1.46, "HSE06": 2.59, "DD-PBE0": 3.84, "HISS": 3.47, "HSE06, relaxed": 2.65}, "calculated_static_permittivity_in_the_correction": 10.0, "charges": [{"charge": "+1", "starting_structures": "25, of which 1 went to another place or bonding", "it_is": "a chloride ion", "its_anions": [{"atom": "Cl", "its_metals_(and_how_many_O_each_has)": "Ga at 2.15 Å (3 O)", "Bader_charge_e": -0.62}], "from_the_chosen_site_Å": 0.32, "film's_change": {"furthest_move": "Ga by 1.69 Å", "move_over_0.5_Å": "2 Ga, 1 Zn and 10 O", "bonds_broken": "2 In–O, 1 Ga–O and 2 Zn–O", "bonds_made": "1 In–O, 2 Ga–O and 2 Zn–O"}, "atoms_within_3.5_Å_xyz": "Cl 0.00 0.00 0.00; Ga 1.84 -0.20 1.08; O -1.68 2.45 0.08; O -2.26 -0.74 -2.04; Zn -2.67 1.11 1.20; O 2.78 -1.53 0.17; O 1.63 -0.50 2.85; O 0.28 0.06 -3.35; Ga -0.90 -1.29 -3.12", "its_own_atoms'_wavenumbers_cm⁻¹": [339, 113, 66], "formation_energy_eV": {"r²SCAN": 0.68, "HSE06": 0.98, "DD-PBE0": 1.47, "HISS": 1.35, "HSE06, relaxed": 1.02}, "of_which_the_images'_correction_in_r²SCAN_eV": 0.04, "to_add_for_a_free_energy_eV": {"against": "1 bar of Cl₂ and 0.2 bar of O₂"}}, {"charge": "−1", "starting_structures": "37, of which 20 shared their charge with a band, or had no bond to hold it", "it_is": "a chloride ion, with two electrons trapped near it", "its_anions": [{"atom": "Cl", "its_metals_(and_how_many_O_each_has)": "Zn at 2.53 Å (4 O), In at 2.80 Å (5 O)", "Bader_charge_e": -0.71}], "trapped_electrons": {"of_the_highest_filled_level": "Ga with 3 O has 21% (and gains 0.69 e), Ga with 3 O has 16% (and gains 0.55 e)", "closest_of_those_metals": "Ga–Ga at 2.52 Å, against 3.36 in the perfect film"}, "from_the_chosen_site_Å": 4.57, "film's_change": {"furthest_move": "O by 1.30 Å", "move_over_0.5_Å": "5 O, 1 Zn and 1 Ga", "bonds_broken": "2 In–O and 1 Zn–O", "bonds_made": "1 Ga–O and 2 Zn–O"}, "atoms_within_3.5_Å_xyz": "Cl 0.00 0.00 0.00; Zn 0.10 0.55 -2.47; In 0.66 2.72 0.09; O 1.18 2.07 -1.76; Zn 0.63 0.73 2.91; Ga -2.22 -0.99 1.94; O -2.27 -2.09 0.49; Zn -2.47 -1.44 -1.30; O -0.86 -0.59 3.12; O -1.36 -0.84 -2.88; O -2.98 0.60 1.39; O 0.51 2.54 2.15; O 2.17 -0.38 2.54; Ga 3.26 0.01 1.16; O 2.95 1.79 0.52", "its_own_atoms'_wavenumbers_cm⁻¹": [204, 139, 95], "trapped_electrons'_Kohn–Sham_level_from_the_conduction_edge_eV": {"r²SCAN": -0.7, "HSE06": -1.4, "DD-PBE0": -2.51, "HISS": -1.99, "HSE06, relaxed": -1.42}, "formation_energy_eV": {"r²SCAN": 2.66, "HSE06": 2.69, "DD-PBE0": 2.23, "HISS": 2.66, "HSE06, relaxed": 2.67}, "of_which_the_images'_correction_in_r²SCAN_eV": 0.11, "to_add_for_a_free_energy_eV": {"against": "1 bar of Cl₂ and 0.2 bar of O₂"}}], "between_the_charges'_forms_in_r²SCAN_Å": {"+1 and −1": 4.4}, "levels_from_the_conduction_edge_eV": {"(+1/−1)": {"r²SCAN": 0.99, "HSE06": 0.85, "DD-PBE0": 0.38, "HISS": 0.66, "HSE06, relaxed": 0.83}}, "stablest_of_these_charges_at_the_conduction_edge,_before_any_hop": {"r²SCAN": "+1", "HSE06": "+1", "DD-PBE0": "+1", "HISS": "+1", "HSE06, relaxed": "+1"}, "those_methods_agree_on_it": true, "formation_energy_of_this_site's_bare_vacancy,_before_any_settling_elsewhere,_by_charge_eV": {"+2": {"r²SCAN": 4.28, "HSE06": 4.6, "DD-PBE0": 5.67, "HISS": 5.54, "HSE06, relaxed": 4.68}, "0": {"r²SCAN": 3.48, "HSE06": 3.37, "DD-PBE0": 3.49, "HISS": 3.82, "HSE06, relaxed": 3.38}}, "energy_of_filling_it_from_½Cl₂,_with_electrons_at_the_conduction_edge_eV": {"from charge 0 to +1": {"r²SCAN": -2.8, "HSE06": -2.39, "DD-PBE0": -2.02, "HISS": -2.47, "HSE06, relaxed": -2.36}, "from charge +2 to +1": {"r²SCAN": -3.6, "HSE06": -3.61, "DD-PBE0": -4.2, "HISS": -4.19, "HSE06, relaxed": -3.66}}, "if_it_parts_into_that_vacancy_and_a_distant_ion": {"added_ions_compared_in_this_cell": 1, "formation_energy_of_the_lowest_at_−1_eV": {"r²SCAN": -1.38, "HSE06": -1.2, "DD-PBE0": -1.77, "HISS": -1.65, "HSE06, relaxed": -1.23}, "its_sum_with_the_neutral_vacancy's_eV": {"r²SCAN": 2.1, "HSE06": 2.17, "DD-PBE0": 1.72, "HISS": 2.17, "HSE06, relaxed": 2.15}, "that_sum_over_the_searched_form_at_−1_eV": {"r²SCAN": -0.56, "HSE06": -0.52, "DD-PBE0": -0.51, "HISS": -0.49, "HSE06, relaxed": -0.53}, "level_(+1/−1)_with_that_sum,_from_the_conduction_edge_eV": {"r²SCAN": 0.71, "HSE06": 0.59, "DD-PBE0": 0.13, "HISS": 0.41, "HSE06, relaxed": 0.56}}, "notes": ["At charge +1, this is the form into which it settled while its hops were searched, 0.50 eV under the first search's lowest in r²SCAN. ", "At charge −1 the ion lies 4.6 Å from its site, so that form may be better seen as an added ion near a neutral vacancy.", "At charge +1, the film doesn't go back once the defect is undone, but in r²SCAN stays 1.37 eV over where it began.", "In r²SCAN, HSE06, DD-PBE0, HISS and relaxed HSE06 it's a shallow donor here, unless the ion can leave its site behind, and this form at −1 is at most metastable."], "note_on_the_runs": "A run of rough relaxations has up to four, with the time of all and the steps of the longest.", "run_times": ["rough r²SCAN relaxations of a search, in our DFT code, 42 runs (168 atoms): 147 to 2,593 s each on 4 vCPUs (AMD EPYC, AMD EPYC 9755, Intel Xeon).", "relaxations with a learned potential, and not DFT (168 atoms): 5 s on one shared H100.", "r²SCAN relaxation and single point, in our DFT code, 5 runs (168 atoms): 256 to 597 s each on 8 vCPUs (AMD EPYC, AMD EPYC 9755, Intel Xeon).", "single points in HSE06, DD-PBE0, HISS, with the search for lower states, in our DFT code, 3 runs (168 atoms): 44 to 55 s each on one H100.", "HSE06 relaxation and single point, in our DFT code, 3 runs (168 atoms): 24 to 36 s each on one H100.", "r²SCAN force constants by finite differences, in our DFT code, 4 runs (168 atoms): 243 to 359 s each on 8 vCPUs (AMD EPYC, AMD EPYC 9755, Intel Xeon).", "the molecule Cl₂ in each method, with its modes, in our DFT code (2 atoms): 120 s on 8 vCPUs (AMD EPYC).", "the molecule O₂ in each method, in our DFT code (2 atoms): 46 s on one H200.", "rough r²SCAN relaxations of a search, in our DFT code (168 atoms): 48 s on 8 vCPUs (AMD EPYC).", "single points in HSE06, DD-PBE0, HISS, with the search for lower states, in our DFT code (168 atoms): 45 s on one H200.", "HSE06 relaxation and single point, in our DFT code (168 atoms): 22 s on one H200.", "single points in r²SCAN, HSE06, DD-PBE0, HISS, with the search for lower states, in our DFT code (168 atoms): 135 s on one H200.", "single points in HSE06, with the search for lower states, in our DFT code (168 atoms): 37 s on one H200."]}